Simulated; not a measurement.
{"formula": "SrAu2Sn2", "space_group": "C2/m", "property": "optical response and colour of a metal", "method": {"name": "r²SCAN", "program": "dft", "known_error": "In our tests on 21 metals, its reflectance near 633 nm missed the measured one by 4 percentage points in the median, but by 19 to 28 in copper, TiN and AuAl₂, and in an earlier test by 38 in VN."}, "notes": ["The spectrum is that of independent particles, without local fields or spin–orbit coupling. The free electrons' damping isn't calculated, but taken as 0.1 eV. The transitions between bands are smeared by 0.1 eV, and their lifetimes, which would smooth peaks and dips, are left out.", "A reflectance is a flat surface's at normal incidence, and the colour is that of its mirror reflection in daylight. They and ε are means over polarisations. The film is free-standing and has that mean ε, and the sunlight is AM1.5G. The sphere is far smaller than the wavelength, and a value for a range is a mean over photon energy. The dip is the lowest clear local minimum from 390 to 750 nm, and its place is only rough.", "r²SCAN puts the filled d bands of Au too high, so any transitions from them begin too low, in a true metal by some tenths of an eV.", "The lowest plasmon is taken as the first energy at which ε₁ rises through zero with an ε₂ under 2, or under 5 if that zero is sharp. The strongest peak of energy loss can lie far higher. Over 8 eV ε₁ often grazes zero, so the plasmon can be many eV wide, and another zero could have counted. Its energy hasn't been tested against measurement."], "caution": "The crystal's structure or ground state is in some doubt; see the notes after the results.", "values": {"unscreened_plasma_energy_of_free_electrons_eV": 5.59, "least_unscreened_plasma_energy_over_polarisations_eV": 5.3, "polarisation_of_plasmon_and_onset": "in the direction in which the crystal conducts best", "lowest_plasmon_eV": 12.1, "interband_onset_eV": null, "reflectance_percent": {"450 nm": 54, "550 nm": 46, "633 nm": 51, "650 nm": 52}, "permittivity_at_633_nm": {"ε1": -2.2, "ε2": 15}, "dip_in_reflectance": {"wavelength_nm": 540, "reflectance_percent": 46}, "interband_ε2": {"0.5 eV": 34, "0.75 eV": 16, "1 eV": 13, "1.25 eV": 13, "1.5 eV": 16, "2 eV": 14, "3 eV": 13, "5 eV": 5.2}, "plasmonic_quality_−ε1/ε2_at_633_nm": 0.15, "colour_CIELAB": {"L*": 75, "a*": 5, "b*": -6, "C*": 8}, "sunlight_absorbed_by_an_opaque_piece_percent": 40, "daylight_through_a_10_nm_film_percent": 30, "width_of_hyperbolic_range_eV": 0.0, "absorption_of_a_small_sphere_in_water_um2_per_um3": {"400 to 700 nm": 17, "700 to 1350 nm": 7.5}, "mean_interband_ε2_from_800_to_2500_nm": 16}, "structure": {"cell": {"a": 6.757, "b": 6.912, "c": 6.276, "beta": 119.43}, "sites": [["Sr", "2a", 0, 0, 0], ["Au", "4h", 0, 0.21, 0.5], ["Sn", "4i", 0.4021, 0, 0.7366]], "relaxed_in": "r²SCAN", "starting_structure": "a calculated one from the Alexandria database"}, "ground_state": {"method": "r²SCAN", "program": "dft", "energy_above_hull_meV_per_atom": 28, "magnetic_order": "none"}, "notes_on_the_results": {"notes": ["The free electrons' plasma energy is 5.59 eV (6.0 at 49° from c, 5.5 at 20° from a and 5.3 along b). The plasmon is given for light polarised in the direction in which the crystal conducts best. That polarisation's ε₁ first rises through zero at 1.99 eV, but with an ε₂ of 8.7 that is too damped to count as a plasmon. The lowest zero that is sharp, or has little loss, is the plasmon at 12.10 eV.", "Up to 8 eV, the mean ε₂ of the transitions between bands has local peaks of 18 at 1.7 eV and 17 at 2.6 eV. For light polarised in the direction in which the crystal conducts best, the ε₂ of the transitions between bands is already over 1 at 0.3 eV, the lowest energy that is looked at, so no onset is given. A clear window, in which it stays under 1 just above the plasmon, is looked for only where the plasmon lies under 5 eV.", "At 633 nm, by axis, ε is −6.1 + 18i at 12° from a, −0.39 + 8.5i at 41° from c and −0.15 + 17i along b. Depending on the polarisation, the reflectance runs from 41 to 60%, a contrast of 19 points.", "The absorption of a small sphere of it in water has no strong, clear peak between 0.5 and 5 eV, but rises to 95 μm² per μm³ by 5 eV. The sphere's plasmon needs ε₁ near −3.5 and a small ε₂.", "From 1.21 eV to 1.81 eV, ε₁ is negative for one polarisation and positive for another, and that is the widest of several such stretches. But to count as hyperbolic it has to be larger in size than ε₂ in both, and no such range is 0.05 eV wide. Within that stretch it comes nearest at 1.44 eV, where ε is −13 + 9.0i at 41° from c and 7.1 + 17i along b.", "The remaining notes are on the crystal's structure and ground state.", "The crystal lies 28 meV per atom above another structure of this formula, one from the Materials Project in space group P4/nmm."]}, "run_times": {"this_property": ["r²SCAN single point with independent-particle optics (5 atoms, 512 k-points, 80 bands, k·p interpolation between the k-points): 2.4 min on 4 vCPUs (Intel Xeon)."]}}